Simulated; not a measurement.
{"formula": "La2ThS5", "space_group": "Pnma", "property": "orbital make-up of the electronic states", "method": {"name": "r²SCAN, with Löwdin's projections of the states", "program": "our DFT code", "known_error": "In our tests on 61 crystals, our DFT code and VASP agreed within 0.05 eV on a centre and 1 point on a share nine times in ten, but another choice of orbitals often changes a share by 10 to 60% of itself, and typically moves a centre by 0.1 eV, or by 0.3 for an early metal's d and 0.7 for a metal's p."}, "notes": ["Our DFT code projects the states on free atoms' orbitals, made orthogonal by Löwdin's method, and our own script averages over energy, so counts and shares are approximate.", "A shell's centre is the mean energy of the middle 80% of its filled states, over all its element's atoms, and its marks are the means around their 10% and 90% points. Its count includes its share of the bonds, so a formally empty shell has one too.", "The shares of the highest filled and the lowest empty state are means over any states that are degenerate with them. Those within 0.3 eV can differ, since a flatter band nearby can outweigh that state.", "In reality the 5f states of Th are much changed by spin–orbit coupling and by correlation, which are left out, so their figures are only a rough guide.", "The rest of the states lies in shells that aren't named, such as most elements' outer s, or in no orbital, as between the atoms. Most metals' empty p shells aren't projected on, so their neighbours' counts and shares take in part of that weight.", "The d shells of La and Th are wide enough to take in part of the neighbours' states, so their weight in the filled states can be too high.", "The f shell of La is empty in the free atom, so its count is mixed in from other states, and its weight in the filled states depends much on the projection.", "The f shell of Th is empty in the free atom, so its count is mixed in from other states, and its weight in the filled states depends much on the projection.", "These states are calculated without spin–orbit coupling, which would split Th 5f and Th 6d.", "The remaining notes are on the crystal's structure and ground state.", "The gap in r²SCAN is typically 20 to 30% too narrow, by our tests."], "values": {"filled_shells": {"La 5d": {"electrons_per_atom": 1.7, "centre_eV": null, "lower_mark_eV": null, "upper_mark_eV": -1.2}, "La 4f": {"electrons_per_atom": 0.2, "centre_eV": -1.54, "lower_mark_eV": -4.8, "upper_mark_eV": -0.6}, "Th 6d": {"electrons_per_atom": 2.3, "centre_eV": null, "lower_mark_eV": null, "upper_mark_eV": -1.2}, "Th 5f": {"electrons_per_atom": 0.7, "centre_eV": -1.46, "lower_mark_eV": -5.2, "upper_mark_eV": -0.4}, "S 3p": {"electrons_per_atom": 4.6, "centre_eV": -1.97, "lower_mark_eV": -3.4, "upper_mark_eV": -0.6}}, "shares_within_0.3_eV_of_the_valence_band_top_percent": {"S 3p": 86, "Th 5f": 6, "La 5d": 2, "Th 6d": 2, "La 4f": 2, "the rest": 3}, "shares_within_0.3_eV_of_the_conduction_band_bottom_percent": {"La 5d": 64, "La 4f": 13, "S 3p": 6, "Th 6d": 5, "Th 5f": 5, "the rest": 7}, "shares_of_the_highest_filled_state_percent": {"S 3p": 90, "Th 5f": 5, "La 4f": 1, "La 5d": 1, "Th 6d": 1, "the rest": 2}, "shares_of_the_lowest_empty_state_percent": {"La 5d": 68, "La 4f": 10, "S 3p": 6, "Th 5f": 4, "Th 6d": 4, "the rest": 8}}, "structure": {"cell": {"a": 12.184, "b": 8.385, "c": 7.647}, "sites": [["La", "8d", 0.1767, 0.001, 0.0227], ["Th", "4c", 0.0087, 0.25, 0.5721], ["S", "4c", 0.0022, 0.25, 0.9549], ["S", "4c", 0.1878, 0.25, 0.3324], ["S", "4c", 0.2847, 0.25, 0.8045], ["S", "8d", 0.0974, 0.5403, 0.6625]], "relaxed_in": "r²SCAN", "starting_structure": "a calculated one from the Materials Project"}, "ground_state": {"method": "r²SCAN", "program": "our DFT code", "energy_above_hull_meV_per_atom": 0, "magnetic_order": "none"}, "notes_on_the_results": {"notes": ["Part of La 5d lies far down, among the s bands, which pull its lower mark down to −11.5 eV, and can pull its centre too, which comes out at −3.34 eV, so neither is given as a value.", "Part of Th 6d lies far down, among the s bands, which pull its lower mark down to −11.6 eV, and can pull its centre too, which comes out at −3.80 eV, so neither is given as a value.", "Energies are from the valence-band top, and states are counted down to −12 eV, or −17 for La 5d, Th 6d and S 3p. A shell may have gaps between its marks, so its centre is a mean and needn't be a level. Weight in a distant band can pull a mark far out, and the centre too.", "r²SCAN puts the empty f levels of La and Th too low, so their share of the lowest empty states can be too high."]}, "run_times": {"this_property": ["Our DFT code, r²SCAN single point with density of states (32 atoms, 36 k-points, 280-point k-mesh for the density of states): 86 s on 16 vCPUs (AMD EPYC)."]}}